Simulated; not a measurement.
{"formula": "Rb3Sr2TaO6", "space_group": "C2/m", "property": "effective masses", "method": {"name": "r²SCAN without spin–orbit coupling or phonons, as the bare bands' conductivity masses, averaged over each edge's carriers at 300 K", "program": "The DFT code and BoltzTraP2 26.3.1", "known_error": "We have no test on bands as narrow as its holes', whose masses depend strongly on the functional, and whose real carriers often hop as small polarons, while in our tests the electrons' masses of 12 semiconductors were 8% off HSE06's."}, "notes": ["A carrier's mass is the harmonic mean over directions.", "The distance to the next band is the least at one k-point, among the states within 0.1 eV of the edge.", "Coordinates of k are in the reciprocal axes of the conventional cell.", "The remaining notes are on the crystal's structure and ground state.", "In a wide-gap oxide of Ti, V, Nb, Ta, Mo or W, the gap in r²SCAN is typically 0 to 15% below the measured edge of absorption, by our tests."], "structure": {"cell": {"a": 6.142, "b": 10.628, "c": 6.719, "beta": 107.67}, "sites": [["Rb", "2a", 0, 0, 0], ["Rb", "4g", 0, 0.333, 0], ["Sr", "4h", 0, 0.1667, 0.5], ["Ta", "2d", 0, 0.5, 0.5], ["O", "4i", 0.2853, 0, 0.679], ["O", "8j", 0.1965, 0.3628, 0.6773]], "relaxed_in": "r²SCAN", "starting_structure": "a calculated one from the Alexandria database"}, "values": {"electron_mass_mₑ": 0.58, "electron_masses_by_direction_mₑ": {"at 9° from [101]": 0.52, "along b": 0.6, "at 3° from [10−1]": 0.61}, "electron_density_of_states_mass_mₑ": 0.67, "effective_density_of_conduction_states_at_300_K_per_cm3": 1.4e+19, "conduction_bottom_at": "Γ", "distance_to_the_next_conduction_band_eV": 1.02, "hole_mass_mₑ": 4.9, "hole_masses_by_direction_mₑ": {"at 4° from a": 3.4, "along b": 4.8, "at 4° from the normal to the ab plane": 9.2}, "hole_density_of_states_mass_mₑ": 13, "effective_density_of_valence_states_at_300_K_per_cm3": 1.2e+21, "valence_top_at": "near k = (0.11, 0, 0.28)", "distance_to_the_next_valence_band_eV": 0.01}, "ground_state": {"method": "r²SCAN", "program": "dft", "energy_above_hull_meV_per_atom": 21, "magnetic_order": "none"}, "run_times": {"this_property": ["r²SCAN single point with band energies, 5 runs (12 atoms, 45 k-points): from 9 s (bands at 88 k-points) to 25 s (bands at 320 k-points) on 16 vCPUs (Intel Xeon), summing to 94 s.", "r²SCAN single point with band energies (12 atoms, 45 k-points, bands at 1 k-point): 6 s on 4 vCPUs (Intel Xeon).", "BoltzTraP2, band interpolation and Boltzmann transport (12 atoms, 8 bands, 603 irreducible k-points): 9 s on 4 vCPUs (AMD EPYC).", "Together these used 26 vCPU-minutes."]}}